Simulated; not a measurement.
{"step": "Ir(CH2CH)(acac)* → Ir(acac)* + CH2CH*", "abbreviations": {"acac": "acetylacetonate, C5H7O2"}, "face": "Ir(100)", "about": "Part of a network of reactions for the thermal atomic layer deposition of Ir on itself. The slab was cut from the crystal at rev-vdW-DF2's lattice (a = 3.859 Å), and is 7.7 Å thick, with its lowest 60% of atoms held. In rev-vdW-DF2 its surface energy is 22% above that of the lowest face that was tried, (111). In rev-vdW-DF2's tests of this slab with Cl, CO and an adatom, a finer k-mesh than the energies' moved an energy of adsorption by up to 0.009 eV (0.5%), a wider cell (where the site was the same) by 0.02 eV (0.9%), and more held layers by 0.06 eV (3.3%), where the percentages are of those energies' mean size. This face is as it was cut. A real clean Ir(100) takes on a denser, nearly hexagonal top layer, which many adsorbates undo, and which wasn't calculated.", "method": "Plane-wave PAW DFT in our DFT code. rev-vdW-DF2 made the structures and vibrations, from starts that learned potentials proposed, and r²SCAN+rVV10, optB88-vdW and RPBE are single points on those structures. optB88-vdW is close kin to rev-vdW-DF2, so their agreement shows little, and RPBE has no dispersion, so it binds large fragments too weakly. A star marks what is adsorbed. Each fragment is alone in its cell on a clean face, where a film that grows is crowded and rough. Energies are electronic, with no zero-point energy unless they say so. The slab is Ir125, with its lowest 75 atoms held, in a cell of 1.86 nm² by 27.5 Å, with a dipole correction. Its k-mesh is 2×2 shifted for structures and 3×3 shifted for energies, which are extrapolated from a Gaussian smearing of 0.2 eV. Each energy had a search for lower electronic states. rev-vdW-DF2's also tested for a magnet, and the other methods have spin only where it found one. Wavenumbers are with the slab held still, so by the reduced mass the stretch of a bond to one of its atoms is too low, by up to about half where that atom is much the lighter. Reactants and products are each at their lowest found, and apart, from runs that aren't among those timed here. Atoms count as bonded within 1.22 times the sum of their covalent radii plus 0.1 Å, and hollows of different stacking aren't told apart.", "search": "The learned potential PET-MAD began 32 scans, and refined the lowest, which it also tried at 24 other places. Another learned potential climbed from 32 copies of the lowest tops. DFT tried 4 of the lowest paths, and a lower one may exist. Moves between sites and conformers are taken to be faster than the step. One calculator jumped between all these structures, which is the likely cause of any warning on its trajectory's energy.", "known_errors": ["Against 15 barriers of small molecules on Ru, Rh, Ir and NiAl, derived from measurements (three are those of functionals that match molecular beams, one of them RPBE), the mean absolute error was 0.41 eV (46% of the mean size) in rev-vdW-DF2, 0.50 (55%) in r²SCAN+rVV10, 0.35 (39%) in optB88-vdW and 0.16 (18%) in RPBE. On average rev-vdW-DF2 put the 7 from the gas 0.56 eV (77%) too low, the 5 splittings on the surface 0.29 eV (31%) too low and the 3 recombinations 0.28 eV (22%) too high. In rev-vdW-DF2, 29 differences between them of over 0.2 eV (0.87 on average) were 58% off, and 86% had the right sign. So rev-vdW-DF2 missed our pass mark (0.2 eV and 25%, with differences under 50% off and 85% right in sign). RPBE met it. Trends between faces are barely tested. No measured case had a halogen, a precursor or a large ligand, or was on Mo or a silicide.", "In all 26 whole reactions that were checked against tabulated enthalpies (of metal halides, carbonyls and RuO₄), all four methods put the way from the gaseous precursor to the film too far uphill, by a mean 1.6 to 1.9 eV a molecule (47% to 57% of the mean size). Their spread doesn't show this error, and how it's shared among the steps is unknown.", "A random 162 steps were searched again on PET-MAD alone, about three times as hard and from another seed. In rev-vdW-DF2 its top was over 0.1 eV lower (about 14% of a typical barrier) in 24, and that much higher in 11. Only 10 of the lower ones were converged saddles that lead to the products, and those were at most 0.5 eV lower.", "As a test of the program alone, VASP made r²SCAN+rVV10 single points on the same structures for 1099 steps of smaller fragments without spin. Its barriers differed from our DFT code's by a mean 0.004 eV (0.6% of their mean size), and by at most 0.03."], "outcome": "The top is a saddle that was converged on DFT's forces, with a negative curvature along its mode. DFT relaxations from its two sides gave the structures before and after it. Those could stop at 0.05 eV/Å, so either may be a shelf and no true minimum.", "top_above_the_reactants_eV": {"rev-vdW-DF2": 0.72, "r²SCAN+rVV10": 0.78, "optB88-vdW": 0.69, "RPBE": 0.55, "range": "0.23 eV, 34% of their mean size (0.09 eV without RPBE)"}, "reaction_energy_eV": {"rev-vdW-DF2": -0.27, "r²SCAN+rVV10": -0.29, "optB88-vdW": -0.19, "RPBE": -0.1, "range": "0.19 eV, 89% of their mean size (0.10 eV without RPBE)", "signs": "agree"}, "rates": {"about": "By transition-state theory, at kT/h over the highest in free energy of the top and the two sides, with no tunnelling, diffusion or count of equivalent paths. Where two fragments meet, a constant is per site, and is to be multiplied by both coverages. The adsorbate's atoms vibrate harmonically on a rigid slab, with imaginary modes and those under 50 cm⁻¹ raised to that, which understates the entropy of what is loosely bound.", "°C": [200, 300, 400], "forward": {"rev-vdW-DF2_zero_point_change_to_the_top_eV": -0.06, "rev-vdW-DF2_prefactor_over_the_top_at_300_°C_per_s": "1.3e+14", "log10_rate_constant_per_s": {"rev-vdW-DF2": [7.0, 8.3, 9.2], "r²SCAN+rVV10": [6.4, 7.8, 8.8], "optB88-vdW": [7.3, 8.6, 9.4], "RPBE": [8.9, 9.8, 10.5], "range": [2.5, 2.0, 1.7], "range_without_RPBE": [0.9, 0.8, 0.6]}}, "backward": {"rev-vdW-DF2_zero_point_change_to_the_top_eV": 0.06, "rev-vdW-DF2_prefactor_over_the_top_at_300_°C_per_s": "1.4e+14", "log10_rate_constant_per_s": {"rev-vdW-DF2": [2.9, 4.9, 6.3], "r²SCAN+rVV10": [2.1, 4.2, 5.7], "optB88-vdW": [4.0, 5.8, 7.1], "RPBE": [6.5, 7.9, 8.8], "range": [4.4, 3.7, 3.1], "range_without_RPBE": [1.9, 1.6, 1.4]}}}, "in_rev-vdW-DF2": {"apart": {"Ir(CH2CH)(acac)*": "Ir to 4 Ir; C to 1 Ir (×3); O to 1 Ir (×2); C to 2 Ir", "Ir(acac)*": "Ir to 4 Ir; C to 1 Ir (×3); O to 1 Ir", "CH2CH*": "C to 2 Ir (×2); H to 1 Ir"}, "along_the_path": {"before": {"eV_against_the_top_on_the_structures_mesh": -0.21, "parting_Ir1–C16_Å": 2.07, "bonded": "Ir to 4 Ir; C to 1 Ir (×3)"}, "top": {"eV_against_the_top_on_the_structures_mesh": 0.0, "parting_Ir1–C16_Å": 2.45, "bonded": "Ir to 4 Ir; C to 1 Ir; C to 2 Ir (×2); H to 1 Ir"}, "after": {"eV_against_the_top_on_the_structures_mesh": -0.24, "parting_Ir1–C16_Å": 3.1, "bonded": "Ir to 4 Ir; C to 1 Ir; C to 2 Ir (×2)"}}, "at_the_top": {"bonds_to_the_slab_Å": {"Ir1–Ir(s)": [2.5, 2.61, 2.64, 2.67], "C8–Ir(s)": [2.22], "C16–Ir(s)": [2.05, 2.42], "C18–Ir(s)": [2.15, 2.39], "H19–Ir(s)": [1.87]}, "own_bonds_Å": {"C2–C6": 1.49, "Ir1–O7": 2.1, "C6–O7": 1.26, "C6–C8": 1.48, "C8–C10": 1.48, "C10–C11": 1.49, "Ir1–O15": 2.16, "C10–O15": 1.26, "Ir1–C16": 2.45, "C16–C18": 1.46, "C18–H19": 1.19}, "bader_charge_e": -0.08, "bader_charges_e": {"Ir1": 0.44, "C2": 0.01, "C6": 0.8, "O7": -1.05, "C8": -0.12, "C10": 0.82, "C11": 0.01, "O15": -1.06, "C16": -0.24, "C18": -0.2}, "work_function_eV": {"clean": 5.81, "with_it": 4.74}, "d_band_centre_of_the_bonded_atoms_when_clean_eV": -2.03, "largest_move_of_a_slab_atom_Å": 0.26, "wavenumbers_cm-1": "230i 55 66 82 85 93 115 121 135 170 176 180 234 241 262 299 312 374 413 449 496 518 554 589 660 661 797 863 874 906 953 971 981 999 1018 1050 1092 1154 1164 1212 1299 1334 1339 1388 1391 1392 1409 1411 1485 1520 2033 2921 2922 2975 2975 2992 3018 3022 3052 3053", "structure_Å": "Ir1 0.00 0.00 1.79; C2 0.68 3.82 3.57; H3 1.22 3.84 4.54; H4 -0.37 4.07 3.73; H5 1.16 4.56 2.91; C6 0.81 2.46 2.97; O7 -0.17 1.65 3.07; C8 2.07 2.02 2.35; H9 2.85 2.80 2.40; C10 2.53 0.74 2.94; C11 3.90 0.64 3.52; H12 4.18 -0.41 3.67; H13 4.63 1.14 2.86; H14 3.92 1.17 4.49; O15 1.75 -0.25 3.03; C16 -0.94 -2.26 1.78; H17 -1.71 -2.24 2.56; C18 -0.10 -3.45 1.79; H19 1.06 -3.21 1.73; H20 -0.22 -4.16 2.61; Ir(s) -1.35 -1.20 0.07; Ir(s) -1.30 1.49 0.05; Ir(s) 1.51 -1.16 0.00; Ir(s) 1.50 1.59 0.25; Ir(s) -1.34 -3.96 0.10; Ir(s) 1.49 -3.93 0.06"}}, "notes": ["Whatever has over nine atoms other than H is in a wider cell than the rest. Each energy is taken against its own cell's clean slab."], "run_times": ["a search for a fragment's poses with the learned potential PET-MAD (145 atoms): 1,823 s on 16 vCPUs (Intel Xeon).", "a search for a step's saddles with the learned potential PET-MAD (145 atoms): 3,296 s on 16 vCPUs (Intel Xeon).", "rev-vdW-DF2 search for a saddle and its ends in our DFT code, with the learned potential PET-MAD choosing the steps, 2 runs (145 atoms): 3,759 to 4,145 s each on 16 vCPUs (AMD EPYC, Intel Xeon).", "rev-vdW-DF2 relaxation of a slab in our DFT code (125 atoms): 186 s on 16 vCPUs (Intel Xeon).", "a run of our DFT code that needed more memory, 2 runs (125 to 145 atoms): 290 to 365 s each on 16 vCPUs (AMD EPYC, Intel Xeon).", "rev-vdW-DF2 single point on a slab in our DFT code, with a search for lower electronic states, 2 runs (125 to 145 atoms): 524 to 1,316 s each on 32 vCPUs (AMD EPYC, Intel Xeon).", "r²SCAN+rVV10 single point on a slab in our DFT code, with a search for lower electronic states, 2 runs (125 to 145 atoms): 524 to 1,173 s each on 16 vCPUs (AMD EPYC, Intel Xeon).", "optB88-vdW single point on a slab in our DFT code, with a search for lower electronic states, 2 runs (125 to 145 atoms): 178 to 197 s each on 16 vCPUs (AMD EPYC).", "RPBE single point on a slab in our DFT code, with a search for lower electronic states, 2 runs (125 to 145 atoms): 165 to 217 s each on 16 vCPUs (AMD EPYC).", "rev-vdW-DF2 single point on a slab in our DFT code, with a search for lower electronic states (125 atoms): 92 s on 16 vCPUs (AMD EPYC).", "searches for saddles and their ends with a learned potential, and not DFT (145 atoms): 23 s on one shared H100.", "rev-vdW-DF2 force constants of an adsorbate by finite differences in our DFT code, 4 runs (145 atoms): 2,744 to 4,211 s each on 16 vCPUs (Intel Xeon)."]}